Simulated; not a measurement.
{"formula": "GaNb2Te4", "space_group": "C2/m", "property": "orbital make-up of the electronic states", "method": {"name": "r²SCAN+rVV10, with Löwdin's projections of the states", "program": "our DFT code", "known_error": "In our tests on 61 crystals, our DFT code and VASP agreed within 0.05 eV on a centre and 1 point on a share nine times in ten, but another choice of orbitals often changes a share by 10 to 60% of itself, and typically moves a centre by 0.1 eV, or by 0.3 for an early metal's d and 0.7 for a metal's p."}, "notes": ["Our DFT code projects the states on free atoms' orbitals, made orthogonal by Löwdin's method, and our own script averages over energy, so counts and shares are approximate.", "A shell's centre is the mean energy of the middle 80% of its filled states, over all its element's atoms, and its marks are the means around their 10% and 90% points. Its count includes its share of the bonds, so a formally empty shell has one too.", "Energies are from the Fermi level, and states are counted down to −17 eV. A shell may have gaps between its marks, so its centre is a mean and needn't be a level. Weight in a distant band can pull a mark far out, and the centre too.", "Densities of states are of both spins, and are converged to about 5%, except beside narrow peaks and in dips. Those at the Fermi level are averaged over about 0.1 eV, so beside a steep edge they take in its tail.", "The rest of the states lies in shells that aren't named, such as most elements' outer s, or in no orbital, as between the atoms. Most metals' empty p shells aren't projected on, so their neighbours' counts and shares take in part of that weight.", "These states are calculated without spin–orbit coupling, which would split Te 5p."], "structure": {"cell": {"a": 15.955, "b": 3.619, "c": 6.675, "beta": 108}, "sites": [["Ga", "2a", 0, 0, 0], ["Nb", "4i", 0.2568, 0, 0.3239], ["Te", "4i", 0.1126, 0, 0.4693], ["Te", "4i", 0.3456, 0, 0.9978]], "relaxed_in": "r²SCAN+rVV10", "starting_structure": "a calculated one from the Alexandria database"}, "values": {"filled_shells": {"Ga 4s": {"electrons_per_atom": 1.7, "centre_eV": -4.52, "lower_mark_eV": -7.9, "upper_mark_eV": -0.8}, "Ga 4p": {"electrons_per_atom": 1.4, "centre_eV": null, "lower_mark_eV": null, "upper_mark_eV": -1.3}, "Nb 4d": {"electrons_per_atom": 4.3, "centre_eV": -2.11, "lower_mark_eV": -6.3, "upper_mark_eV": -0.4}, "Te 5s": {"electrons_per_atom": 1.7, "centre_eV": -11.38, "lower_mark_eV": -12.3, "upper_mark_eV": -7.8}, "Te 5p": {"electrons_per_atom": 4.2, "centre_eV": -3.02, "lower_mark_eV": -5.3, "upper_mark_eV": -1.0}}, "states_at_the_fermi_level_per_eV_per_atom": 0.37, "mean_states_per_eV_per_atom_in_ranges_from_the_fermi_level": {"−1.5 to 0 eV": 0.67, "−0.3 to 0 eV": 0.47, "0 to 0.3 eV": 0.35, "0 to 1.5 eV": 0.32}, "shares_at_the_fermi_level_percent": {"Nb 4d": 59, "Te 5p": 29, "Ga 4s": 5, "Ga 4p": 3, "Te 5s": 1, "the rest": 2}, "states_at_the_fermi_level_per_eV_per_atom_of_its_element": {"Ga 4s": 0.13, "Ga 4p": 0.088, "Nb 4d": 0.77, "Te 5s": 0.009, "Te 5p": 0.19}}, "ground_state": {"method": "r²SCAN+rVV10", "program": "our DFT code", "energy_above_hull_meV_per_atom": 118, "magnetic_order": "none"}, "notes_on_the_results": {"notes": ["Part of Ga 4p lies far down, among the s bands, which pull its lower mark down to −11.7 eV, and can pull its centre too, which comes out at −4.87 eV, so neither is given as a value.", "Within 1.5 eV of the Fermi level the density of states, per eV and atom and averaged over about 0.1 eV, is highest (0.95) at −0.60 eV. Within 1.5 eV of the Fermi level it is lowest (0.22) at +1.05 eV.", "The remaining notes are on the crystal's structure and ground state.", "The crystal lies 118 meV per atom above another structure of this formula, one built by analogy with a form of GeNb₂Te₄, in space group P2_1/c."]}, "run_times": {"this_property": ["Our DFT code, r²SCAN+rVV10 single point with density of states (7 atoms, 600 k-points, 3,971-point k-mesh for the density of states): 76 s on 16 vCPUs (Intel Xeon)."]}}